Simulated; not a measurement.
{"formula": "SmCrS3", "space_group": "Pnma", "property": "Bader charges", "method": {"name": "r²SCAN, with Bader's analysis of the density", "program": "our DFT code", "known_error": "In our tests on ten compounds of lanthanides with 4f in the core, our DFT code's charge on the lanthanide was 0.03 to 0.08 e higher than VASP's, and no other element's differed by more."}, "notes": ["Sites are numbered by element in the order of the structure's list, and are given only where an element's atoms differ by 0.05 e or more.", "A Bader charge is not an oxidation state: in a salt it's usually smaller, and in an alloy it also counts how the atoms share the space.", "Our own script averages the atoms' charges, and gives any maximum of the density on a bond between two like atoms of a non-metal or metalloid to those atoms.", "The remaining notes are on the crystal's structure and ground state.", "The measured crystal that matches it was made under high pressure, and may be only metastable at normal pressure.", "Sm is calculated as trivalent, with its 4f electrons held in the core, so their moment and levels are left out. Its PAW file is pslibrary's, regenerated with an added f projector that was set by agreement with VASP.", "Sm's empty 4f level may really lie below the conduction band, and narrow the gap.", "r²SCAN can choose the wrong magnetic order, or give one to a crystal that really has none."], "caution": "The crystal's structure or ground state is in some doubt; see the notes after the results.", "structure": {"cell": {"a": 7.668, "b": 3.749, "c": 13.037}, "sites": [["Sm", "4c", 0.0908, 0.25, 0.1712], ["Cr", "4c", 0.345, 0.25, 0.949], ["S", "4c", 0.1943, 0.25, 0.7894], ["S", "4c", 0.3394, 0.25, 0.5058], ["S", "4c", 0.4833, 0.25, 0.1113]], "relaxed_in": "r²SCAN", "starting_structure": "a calculated one from the Materials Project"}, "values": {"mean_charges_e": {"Sm": 1.95, "Cr": 1.39, "S": -1.12}, "charges_of_unlike_sites_e": {"S1": -1.19, "S2": -1.11, "S3": -1.05}, "mean_basin_volumes_Å3": {"Sm": 16.9, "Cr": 9.6, "S": 22.4}}, "ground_state": {"method": "r²SCAN", "program": "our DFT code", "energy_above_hull_meV_per_atom": 0, "magnetic_order_without_4f_moments": "antiferromagnetic"}, "notes_on_the_results": {"notes": ["The remaining notes are on the crystal's structure and ground state.", "Against the structure on which the magnetic orders were first compared, the lowest one's relaxation strains the crystal by up to 1.6% and shifts atoms by up to 0.07 Å.", "Without a U, the gap in r²SCAN of a compound with moments on an open d shell can be several times too narrow."]}, "run_times": {"this_property": ["Our DFT code, r²SCAN single point with Bader charges (20 atoms, 112 k-points, spin-polarised): 43 s on 16 vCPUs (AMD EPYC)."]}}